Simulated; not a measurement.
{"formula": "CaLaZn2Si2", "space_group": "P-3m1", "property": "electric field gradients and quadrupole couplings", "method": {"name": "r²SCAN", "program": "dft", "known_error": "In our tests on 74 crystals, 83 quadrupole couplings of various elements lay typically 10% from the measured ones, and within 25% four times in five, though small ones can be far off."}, "notes": ["The gradients are for atoms at rest. Vzz is the tensor's principal value of largest size. A coupling is the size of eQVzz/h, for the isotope's tabulated quadrupole moment Q (Stone, IAEA, INDC(NDS)-0833, 2021)."], "caution": "Some of these results are doubtful; see the notes after them.", "structure": {"cell": {"a": 4.197, "c": 8.593}, "sites": [["Ca", "1a", 0, 0, 0], ["La", "1b", 0, 0, 0.5], ["Zn", "2d", "1/3", "2/3", 0.2506], ["Si", "2d", "1/3", "2/3", 0.7517]], "relaxed_in": "r²SCAN", "starting_structure": "a calculated one from the Open Quantum Materials Database"}, "values": {"sites": {"Ca": {"Vzz_1e21_V_per_m2": -0.4, "asymmetry": 0.0, "isotope": "43Ca", "quadrupole_coupling_size_MHz": 0.391, "highest_NQR_line_MHz": 0.084}, "La": {"Vzz_1e21_V_per_m2": 1.97, "asymmetry": 0.0, "Vzz_axis": "along c", "isotope": "139La", "quadrupole_coupling_size_MHz": 9.8, "highest_NQR_line_MHz": 2.1}, "Zn": {"Vzz_1e21_V_per_m2": 7.59, "asymmetry": 0.0, "isotope": "67Zn", "quadrupole_coupling_size_MHz": 22.4, "highest_NQR_line_MHz": 6.71}, "Si": {"Vzz_1e21_V_per_m2": -0.53, "asymmetry": 0.0}}}, "ground_state": {"method": "r²SCAN", "program": "dft", "energy_above_hull_meV_per_atom": 0, "magnetic_order": "none"}, "notes_on_the_results": {"notes": ["At Ca, Zn and Si, a coarser mesh of k-points may change the gradient by up to a quarter, or by 0.04 × 10²¹ V/m² where it is small."]}, "run_times": {"this_property": ["r²SCAN single point with electric field gradients (6 atoms, 3,600 k-points): 14 s on 16 vCPUs (AMD EPYC).", "r²SCAN single point with electric field gradients (6 atoms, 1,800 k-points): 20 s on 4 vCPUs (AMD EPYC).", "Together these used 5.1 vCPU-minutes."]}}